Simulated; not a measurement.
{"formula": "Sr2Pd6Si", "space_group": "R-3m", "property": "optical response and colour of a metal", "method": {"name": "r²SCAN", "program": "dft", "known_error": "In our tests on 21 metals, its reflectance near 633 nm missed the measured one by 4 percentage points in the median, but by 19 to 28 in copper, TiN and AuAl₂, and in an earlier test by 38 in VN."}, "notes": ["The spectrum is that of independent particles, without local fields or spin–orbit coupling. The free electrons' damping isn't calculated, but taken as 0.1 eV. The transitions between bands are smeared by 0.1 eV, and their lifetimes, which would smooth peaks and dips, are left out.", "A reflectance is a flat surface's at normal incidence, and the colour is that of its mirror reflection in daylight. They and ε are means over polarisations. The film is free-standing and has that mean ε, and the sunlight is AM1.5G. The sphere is far smaller than the wavelength, and a value for a range is a mean over photon energy.", "The lowest plasmon is taken as the first energy at which ε₁ rises through zero with an ε₂ under 2, or under 5 if that zero is sharp."], "structure": {"cell": {"a": 5.903, "c": 16.602}, "sites": [["Sr", "6c", 0, 0, 0.2677], ["Pd", "18h", 0.1646, 0.8354, 0.5668], ["Si", "3a", 0, 0, 0]], "relaxed_in": "r²SCAN", "starting_structure": "a guess, made by putting other elements into another crystal's structure, and relaxing or resizing it with learned potentials"}, "values": {"unscreened_plasma_energy_of_free_electrons_eV": 3.39, "least_unscreened_plasma_energy_over_polarisations_eV": 3.32, "polarisation_of_plasmon_and_onset": "none, as they are those of the mean ε", "lowest_plasmon_eV": null, "interband_onset_eV": null, "reflectance_percent": {"450 nm": 52, "550 nm": 50, "633 nm": 52, "650 nm": 53}, "permittivity_at_633_nm": {"ε1": -2.0, "ε2": 17}, "interband_ε2": {"0.5 eV": 41, "0.75 eV": 34, "1 eV": 23, "1.25 eV": 17, "1.5 eV": 22, "2 eV": 16, "3 eV": 12, "5 eV": 5.0}, "plasmonic_quality_−ε1/ε2_at_633_nm": 0.12, "colour_CIELAB": {"L*": 76, "a*": 1, "b*": 0, "C*": 1}, "sunlight_absorbed_by_an_opaque_piece_percent": 47, "daylight_through_a_10_nm_film_percent": 29, "width_of_hyperbolic_range_eV": 0.0, "absorption_of_a_small_sphere_in_water_um2_per_um3": {"400 to 700 nm": 17, "700 to 1350 nm": 6.0}, "mean_interband_ε2_from_800_to_2500_nm": 26}, "ground_state": {"method": "r²SCAN", "program": "dft", "energy_above_hull_meV_per_atom": 0, "magnetic_order": "none"}, "notes_on_the_results": {"notes": ["The free electrons' plasma energy is 3.39 eV (3.3 across c and 3.5 along c). The mean ε₁ first rises through zero at 1.16 eV, but with an ε₂ of 19 that is too damped to count as a plasmon. The mean ε has no plasmon up to 24 eV.", "The mean ε₂ of the transitions between bands is already over 1 at 0.3 eV, the lowest energy that is looked at, so no onset is given.", "At 633 nm, by axis, ε is 3.1 + 14i across c and −12 + 23i along c. Depending on the polarisation, it reflects 45% across c and 68% along c, a contrast of 23 points.", "The absorption of a small sphere of it in water has no strong, clear peak between 0.5 and 5 eV, but rises to 88 μm² per μm³ by 5 eV. The sphere's plasmon needs ε₁ near −3.5 and a small ε₂.", "From 1.53 eV to 2.90 eV, ε₁ is negative for one polarisation and positive for another, and that is the widest of several such stretches. But to count as hyperbolic it has to be larger in size than ε₂ in both, and no such range is 0.05 eV wide. Within that stretch it comes nearest at 2.12 eV, where ε is 5.6 + 14i across c and −9.2 + 16i along c."]}, "run_times": {"this_property": ["r²SCAN single point with independent-particle optics (9 atoms, 432 k-points, 89 empty bands, k·p interpolation between the k-points): 12 min on 4 vCPUs (AMD EPYC)."]}}